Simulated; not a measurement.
{"formula": "ScZn4Ga", "space_group": "P6/mmm", "property": "relaxed structure and formation energy", "method": {"name": "r²SCAN", "program": "dft", "known_error": "On alloys and other crystals with few anions or none in our tests, it missed measured formation enthalpies by 0.05 eV per atom and volumes by 1.5% on average. Its competing phases and elements may have used any of our builds. Put on one zero, their energies agreed within 0.13 meV per atom in nine of ten, but about one magnetic run in fifty ended in another state."}, "notes": ["A learned potential took the relaxation's first steps, and DFT finished it. No distortion of lower symmetry was looked for, except any that an order of spins or orbitals brings, so the crystal may be unstable against one.", "The hull is built from a list of measured and predicted phases of these elements, in the same method. Most of those were relaxed by a learned potential and then loosely by DFT, which in a few left the potential's cell as it was.", "In our tests the cohesive energies of 22 transition metals missed by 0.4 eV per atom on average, and a compound carries its elements' errors in proportion.", "The states at the Fermi level are averaged over about 0.1 eV.", "The formation energy is relative to hcp Sc (ferromagnetic in r²SCAN, unlike the real metal; the moments lower that metal by about 40 meV per Sc atom), hcp Zn and α-Ga.", "Our list of phases has no other structure of this formula, so none was compared."], "values": {"formation_energy_eV_per_atom": -0.232, "energy_above_hull_meV_per_atom": 98, "cohesive_energy_eV_per_atom": 2.36, "band_gap_eV": 0.0, "states_at_fermi_level_per_eV_per_atom": 0.34, "unenhanced_sommerfeld_coefficient_mJ_per_K2_per_mol_of_atoms": 0.8, "density_g_per_cm3": 6.51, "volume_Å3_per_atom": 16.0, "magnetic_order": "none", "dimensions_of_bonding": 3, "is_polar": false, "nearest_neighbours_Å": {"Zn–Zn": 2.52, "Sc–Zn": 2.88, "Sc–Ga": 2.9}, "neighbours": {"Sc": "12 Zn at 2.88 Å and 2 Ga at 2.90 Å", "Zn": "5 Zn (3 at 2.52, 1 at 2.79 and 1 at 3.02 Å), 3 Sc at 2.88 Å and 3 Ga at 2.94 Å", "Ga": "2 Sc at 2.90 Å and 12 Zn at 2.94 Å"}, "lowest_mixture_of_other_formulas": [{"formula": "Sc2Zn17", "space_group": "R-3m", "share_of_atoms": 0.663, "formation_energy_eV_per_atom": -0.212, "structure_is_by_analogy": true}, {"formula": "Sc2ZnGa5", "space_group": "Pbam", "share_of_atoms": 0.186, "formation_energy_eV_per_atom": -0.519, "structure_is_from": "Alexandria"}, {"formula": "ScZnGa", "space_group": "P6_3mc", "share_of_atoms": 0.151, "formation_energy_eV_per_atom": -0.617, "structure_is_from": "our own calculations"}], "energy_above_that_mixture_meV_per_atom": 98}, "structure": {"cell": {"a": 4.368, "c": 5.808}, "sites": [["Sc", "1a", 0, 0, 0], ["Zn", "4h", "1/3", "2/3", 0.2398], ["Ga", "1b", 0, 0, 0.5]], "relaxed_in": "r²SCAN", "before_relaxation": {"source": "a calculated one from the Alexandria database", "space_group": "P6/mmm", "cell": {"a": 4.429, "c": 5.874}, "sites": [["Sc", "1a", 0, 0, 0], ["Zn", "4h", "1/3", "2/3", 0.2425], ["Ga", "1b", 0, 0, 0.5]]}}, "notes_on_the_results": {"notes": ["No lower state came from starting with parallel or opposed spins."]}, "run_times": {"relaxation_and_ground_state": ["The learned potential PET-MAD, first guess at the structure, which DFT may not use (6 atoms): 9 s on 4 vCPUs (AMD EPYC).", "r²SCAN single point, 9 runs: from 5 s (6 atoms, 384 k-points, light settings) to 16 s (12 atoms, 192 k-points, spin-polarised, light settings) on 4 vCPUs (AMD EPYC), summing to 83 s.", "r²SCAN relaxation (6 atoms, 567 k-points, 6 steps): 13 s on 4 vCPUs (AMD EPYC).", "r²SCAN relaxation (6 atoms, 1,089 k-points, 4 steps): 6 s on 16 vCPUs (AMD EPYC).", "r²SCAN single point with band energies (6 atoms, 567 k-points, bands at 201 k-points): 10 s on 4 vCPUs (AMD EPYC).", "Together these used 9.3 vCPU-minutes."]}}